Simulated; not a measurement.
{"material": "amorphous Zr₀.₈Sm₀.₂O₁.₃₈N₀.₃₅ on 4H-SiC", "family": "amorphous insulators on GaN and silicon carbide", "design": {"channel": "4H-SiC", "host": "Zr", "guest": "Sm", "share": 0.2, "nitrogen": 0.2}, "what": "one cell of amorphous Zr₀.₈Sm₀.₂O₁.₃₈N₀.₃₅", "formula": "Sm7Zr30N13O51", "method": "Quenched from the melt with the learned potential PET-MAD, which also gave the vibrations, and relaxed with its cell in r²SCAN (our DFT code). The gap with vibrations is from one snapshot, so its difference from the gap at rest is noisy. A gap is at Γ. It passes over one filled level for every 20 anions, and up to as many empty ones that are spread over fewer than ten atoms. The optical permittivity is from r²SCAN in VASP.", "check_against_measurements": {"summary": "Barriers for holes were compared with 18 photoemission values from three groups, mostly of simple oxides on GaN. A change of insulator within one group's values was 0.63 eV off, against 1.03 eV for predicting no change, but among the metal oxides alone it was hardly better than predicting no change. Barriers for electrons failed the same check (1.6 eV off, no better than no change), and oxynitrides, the interface's own dipole and the other properties are unchecked.", "properties": {"barrier for holes": {"bar": "missed, with an error in a change of 0.63 eV, where 0.5 was allowed and predicting no change gives 1.03", "least_change_taken_as_resolved": "0.65 eV"}}, "failed": {"barrier for electrons": "an error in a change of 1.63 eV, against a bar of 0.50 and 1.60 for predicting no change"}}, "known_limit": "Against 12 measured cases on GaN and SiC, ten of this method's conduction edges were within about 0.8 eV, as often high as low. MgO's was about 3 eV too low, and that of an oxide of Al and Ti 1.5 eV too high. So a change in the barrier for electrons between insulators was no better than predicting none. Where our DFT code holds a lanthanide's 4f shell in the core, it uses pslibrary's PAW files with an added f projector. That projector was set by agreement with VASP, so a repeat in VASP isn't wholly independent.", "caveats": ["The learned potential treated Sm as Y. DFT has Sm with its 4f shell in the core, so the edges leave out any 4f levels.", "By our own rule, a cell is partly crystallised if its cations' strongest Bragg peak is over half a perfect crystal's. Glassy ones have 0.15 to 0.4 of it, and some lie between.", "The hybrid's gaps of these glasses can miss those of real films by about 2 eV either way. Silica's is 9.9 eV against a measured 8.9 (Afanas'ev and Stesmans, 2000), and MgO's barriers on GaN are 2.3 eV for holes and 0.1 for electrons, against a measured 1.2 and 2.8 (Supardan and colleagues, 2019)."], "quench_ps": 13.8, "partly_crystallised": false, "density_g_cm3": 5.78, "optical_permittivity_zz": 5.083, "gap_ev": {"r2scan": 3.08, "hse06": 3.887, "dielectric_dependent_pbe0": 4.213, "dielectric_dependent_pbe0_with_vibrations": 4.172}, "cations": {"Sm": {"anions_around": 6.857, "median_bond_angstrom": 2.403}, "Zr": {"anions_around": 6.167, "median_bond_angstrom": 2.14}}, "largest_force_left_ev_angstrom": 0.044, "structure_from_learned_potential": {"lattice_angstrom": [[11.054, 0.0, 0.0], [0.0, 11.054, 0.0], [0.0, 0.0, 11.054]], "sites_fractional": [["Sm", 0.1138, 0.158, 0.6966], ["Zr", 0.1515, 0.7903, 0.5342], ["O", 0.437, 0.501, 0.3858], ["Zr", 0.8661, 0.6704, 0.5376], ["Zr", 0.0544, 0.6056, 0.7815], ["O", 0.5081, 0.1028, 0.0217], ["O", 0.9667, 0.2515, 0.7862], ["Zr", 0.4066, 0.8118, 0.7817], ["O", 0.9645, 0.2757, 0.3221], ["O", 0.7788, 0.0915, 0.3262], ["Sm", 0.8999, 0.9333, 0.3493], ["N", 0.5317, 0.9632, 0.5244], ["O", 0.9373, 0.5408, 0.4221], ["Zr", 0.1373, 0.8883, 0.8386], ["Zr", 0.1401, 0.0922, 0.0554], ["Zr", 0.3969, 0.1725, 0.1758], ["Zr", 0.8654, 0.2214, 0.4746], ["O", 0.8012, 0.7473, 0.9314], ["O", 0.2317, 0.9503, 0.4174], ["N", 0.2589, 0.159, 0.5467], ["Zr", 0.8521, 0.8523, 0.7733], ["O", 0.2689, 0.0232, 0.1641], ["O", 0.1716, 0.5372, 0.3815], ["O", 0.458, 0.1298, 0.6929], ["N", 0.5212, 0.3142, 0.1539], ["O", 0.7862, 0.8741, 0.1631], ["O", 0.4841, 0.0507, 0.2865], ["N", 0.0474, 0.7351, 0.9194], ["Sm", 0.6415, 0.9457, 0.0087], ["O", 0.5416, 0.7755, 0.3456], ["Zr", 0.652, 0.426, 0.2175], ["Zr", 0.3463, 0.0011, 0.5541], ["N", 0.869, 0.6385, 0.1563], ["Zr", 0.4675, 0.6577, 0.0243], ["Zr", 0.8802, 0.1943, 0.1854], ["O", 0.4339, 0.5389, 0.8607], ["O", 0.1217, 0.5242, 0.1525], ["O", 0.0176, 0.7698, 0.407], ["N", 0.9865, 0.7582, 0.6644], ["Zr", 0.386, 0.1262, 0.8703], ["Zr", 0.8838, 0.1197, 0.8931], ["O", 0.1835, 0.5222, 0.8843], ["O", 0.7706, 0.3665, 0.0905], ["O", 0.4942, 0.9629, 0.8333], ["Zr", 0.7922, 0.5654, 0.0016], ["O", 0.4628, 0.7014, 0.6306], ["N", 0.2505, 0.8904, 0.6744], ["O", 0.9584, 0.5089, 0.6523], ["O", 0.5441, 0.8093, 0.1128], ["O", 0.7879, 0.3497, 0.5917], ["Zr", 0.1885, 0.6555, 0.0347], ["O", 0.974, 0.0648, 0.4821], ["Zr", 0.0225, 0.6181, 0.2707], ["Zr", 0.3819, 0.2831, 0.6094], ["O", 0.3287, 0.7079, 0.1527], ["O", 0.177, 0.6186, 0.6186], ["Zr", 0.6796, 0.7195, 0.2314], ["O", 0.9889, 0.2068, 0.0369], ["N", 0.6998, 0.6118, 0.6009], ["Zr", 0.9346, 0.806, 0.0624], ["O", 0.0836, 0.7641, 0.1639], ["O", 0.2678, 0.2594, 0.2762], ["O", 0.4845, 0.4582, 0.6313], ["O", 0.3029, 0.7347, 0.4439], ["O", 0.4843, 0.294, 0.8846], ["O", 0.9872, 0.0003, 0.7645], ["O", 0.7162, 0.3055, 0.3556], ["Sm", 0.1368, 0.1403, 0.3784], ["Zr", 0.8407, 0.3853, 0.7622], ["Zr", 0.3263, 0.4035, 0.9125], ["Zr", 0.0803, 0.4568, 0.5201], ["O", 0.6962, 0.4816, 0.8476], ["N", 0.2117, 0.0531, 0.8841], ["O", 0.0105, 0.0577, 0.2231], ["O", 0.2874, 0.2323, 0.0233], ["N", 0.2938, 0.7741, 0.9128], ["N", 0.7513, 0.9979, 0.8417], ["O", 0.7478, 0.2483, 0.8518], ["O", 0.0054, 0.9684, 0.9918], ["O", 0.7216, 0.1234, 0.5616], ["Zr", 0.5783, 0.5782, 0.7475], ["Sm", 0.3699, 0.8572, 0.2732], ["Sm", 0.297, 0.4543, 0.249], ["Zr", 0.637, 0.0212, 0.6874], ["N", 0.6238, 0.5804, 0.0978], ["O", 0.258, 0.4125, 0.5611], ["O", 0.5574, 0.7268, 0.8642], ["O", 0.753, 0.1202, 0.0567], ["N", 0.7293, 0.8614, 0.641], ["O", 0.7723, 0.7788, 0.4073], ["Zr", 0.6068, 0.7828, 0.5174], ["Sm", 0.6339, 0.4372, 0.4931], ["O", 0.2759, 0.2736, 0.7753], ["Zr", 0.6251, 0.2564, 0.9978], ["O", 0.6762, 0.5608, 0.3396], ["Zr", 0.3505, 0.5735, 0.5233], ["Zr", 0.6053, 0.1165, 0.4088], ["O", 0.3474, 0.5053, 0.0648], ["O", 0.0362, 0.2832, 0.5441], ["O", 0.5113, 0.2544, 0.4771], ["O", 0.926, 0.507, 0.8816]]}, "structure_after_r2scan": {"lattice_angstrom": [[10.997, 0.015, 0.075], [0.015, 11.24, 0.415], [0.075, 0.415, 11.143]], "sites_fractional": [["Sm", 0.1264, 0.1555, 0.7024], ["Zr", 0.1447, 0.7934, 0.5355], ["O", 0.4363, 0.5262, 0.3965], ["Zr", 0.8703, 0.6718, 0.5372], ["Zr", 0.0541, 0.6056, 0.7836], ["O", 0.5118, 0.0951, 0.0348], ["O", 0.9667, 0.2509, 0.7807], ["Zr", 0.4188, 0.8244, 0.7647], ["O", 0.9588, 0.2738, 0.3106], ["O", 0.7671, 0.1041, 0.2987], ["Sm", 0.88, 0.9397, 0.3629], ["N", 0.5053, 0.9256, 0.5985], ["O", 0.9283, 0.5382, 0.429], ["Zr", 0.1551, 0.8818, 0.8407], ["Zr", 0.1412, 0.081, 0.0525], ["Zr", 0.3872, 0.1635, 0.1812], ["Zr", 0.8612, 0.2328, 0.4737], ["O", 0.8024, 0.7622, 0.9221], ["O", 0.2004, 0.9491, 0.4213], ["N", 0.2751, 0.1527, 0.5505], ["Zr", 0.8603, 0.8678, 0.749], ["O", 0.2757, 0.0143, 0.1671], ["O", 0.1624, 0.5472, 0.3849], ["O", 0.4984, 0.1661, 0.7133], ["N", 0.5471, 0.2768, 0.1937], ["O", 0.7826, 0.8652, 0.1572], ["O", 0.4525, 0.0638, 0.3394], ["N", 0.0491, 0.731, 0.9195], ["Sm", 0.6428, 0.9347, 0.9959], ["O", 0.5444, 0.7937, 0.3521], ["Zr", 0.6616, 0.4255, 0.2084], ["Zr", 0.3433, 0.9942, 0.5227], ["N", 0.8661, 0.6344, 0.146], ["Zr", 0.4628, 0.6483, 0.0173], ["Zr", 0.8896, 0.193, 0.1734], ["O", 0.4306, 0.5356, 0.8652], ["O", 0.1149, 0.5213, 0.1609], ["O", 0.0087, 0.7656, 0.4112], ["N", 0.9877, 0.7542, 0.6622], ["Zr", 0.3986, 0.1287, 0.8774], ["Zr", 0.8843, 0.1148, 0.8881], ["O", 0.1822, 0.5194, 0.8901], ["O", 0.7755, 0.3485, 0.0936], ["O", 0.4934, 0.9682, 0.8415], ["Zr", 0.7905, 0.5842, 0.9853], ["O", 0.4577, 0.6939, 0.6366], ["N", 0.2462, 0.8898, 0.6699], ["O", 0.9583, 0.5116, 0.6578], ["O", 0.5347, 0.7947, 0.1136], ["O", 0.7913, 0.3465, 0.6002], ["Zr", 0.1841, 0.6447, 0.0318], ["O", 0.9538, 0.0751, 0.4855], ["Zr", 0.0133, 0.6152, 0.2713], ["Zr", 0.3908, 0.2842, 0.6091], ["O", 0.3257, 0.6792, 0.1547], ["O", 0.1753, 0.6132, 0.6222], ["Zr", 0.6745, 0.7201, 0.2325], ["O", 0.9996, 0.2002, 0.023], ["N", 0.6953, 0.6215, 0.6009], ["Zr", 0.9356, 0.8048, 0.0595], ["O", 0.0833, 0.7583, 0.1616], ["O", 0.2695, 0.2611, 0.2696], ["O", 0.4816, 0.4567, 0.6408], ["O", 0.3001, 0.7411, 0.4479], ["O", 0.4887, 0.2976, 0.9153], ["O", 0.9957, 0.9985, 0.7621], ["O", 0.7251, 0.3229, 0.3621], ["Sm", 0.1259, 0.1501, 0.3805], ["Zr", 0.841, 0.3872, 0.7671], ["Zr", 0.3246, 0.397, 0.9184], ["Zr", 0.0806, 0.4607, 0.5281], ["O", 0.6996, 0.4859, 0.846], ["N", 0.2234, 0.0459, 0.8866], ["O", 0.0138, 0.0581, 0.2246], ["O", 0.2851, 0.2214, 0.0259], ["N", 0.3014, 0.7697, 0.9111], ["N", 0.7529, 0.0044, 0.8192], ["O", 0.7498, 0.2516, 0.8617], ["O", 0.0049, 0.9675, 0.9926], ["O", 0.699, 0.132, 0.5286], ["Zr", 0.5711, 0.5742, 0.7495], ["Sm", 0.3611, 0.8344, 0.2618], ["Sm", 0.2987, 0.4621, 0.2632], ["Zr", 0.6308, 0.0337, 0.6755], ["N", 0.6233, 0.572, 0.0855], ["O", 0.2594, 0.4101, 0.558], ["O", 0.5576, 0.7244, 0.8554], ["O", 0.7656, 0.1049, 0.0465], ["N", 0.7553, 0.8787, 0.6026], ["O", 0.7682, 0.7647, 0.3963], ["Zr", 0.6123, 0.7862, 0.5241], ["Sm", 0.636, 0.4497, 0.495], ["O", 0.2896, 0.2727, 0.7806], ["Zr", 0.6356, 0.2432, 0.0102], ["O", 0.6742, 0.5569, 0.3236], ["Zr", 0.3491, 0.5787, 0.5362], ["Zr", 0.6025, 0.1722, 0.3671], ["O", 0.3494, 0.4881, 0.0674], ["O", 0.0409, 0.2865, 0.5308], ["O", 0.5077, 0.2825, 0.4694], ["O", 0.9248, 0.5063, 0.8844]]}, "run_times": ["r²SCAN and HSE06 on the channel's crystal in our DFT code (8 atoms): 8 s on 16 vCPUs (Intel Xeon).", "melt, quench and vibrations of the glass with PET-MAD, 6 runs (101 atoms): 1,404 to 2,249 s each on 4 vCPUs (AMD EPYC, Intel Xeon).", "r²SCAN relaxation of the glass in our DFT code, 6 runs (101 atoms): 191 to 884 s each on 16 vCPUs (AMD EPYC, Intel Xeon).", "levels of the glass in our DFT code, once with HSE06 and twice with dielectric-dependent PBE0, 6 runs (101 atoms): 217 to 870 s each on 16 vCPUs (AMD EPYC, Intel Xeon).", "melt and quench of the insulator on the channel with PET-MAD, 10 runs (274 atoms): 856 to 3,423 s each on 16 vCPUs (AMD EPYC, Intel Xeon).", "r²SCAN relaxation of the stack in our DFT code, 10 runs (370 atoms): 209 to 352 s each on 16 vCPUs (AMD EPYC)."]}